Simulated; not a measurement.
{"formula": "Ba2OF2", "space_group": "P4_2/mcm", "property": "spin–orbit splittings at the band edges", "method": {"name": "r²SCAN with spin–orbit coupling", "program": "dft", "known_error": "In our tests on 11 semiconductors with no atom heavier than tellurium, r²SCAN's split-off energies were typically 5% under the measured ones (in Carrier and Wei, arXiv:cond-mat/0403409), while its gaps are usually too narrow, and its spin splittings have had only one test against measurement (Sakano et al., arXiv:1205.3005)."}, "notes": ["The bands, and so the gap, were made self-consistent with spin–orbit coupling, with no atom moved.", "The crystal has an inversion, which with time reversal keeps every level twofold, so no band's spins are split.", "Coordinates of k are in the reciprocal axes of the conventional cell.", "The remaining notes are on the crystal's structure and ground state.", "The gap in r²SCAN is typically 20 to 30% too narrow, by our tests."], "values": {"r²SCAN_gap_without_the_coupling_eV": 2.74, "r²SCAN_gap_with_the_coupling_eV": 2.74, "valence_top_at": "near k = (0, 0, 0.46)", "conduction_bottom_at": "Γ", "valence_spin_splitting_meV": 0, "valence_spin_splitting_coefficient_α_eV_Å": 0, "conduction_spin_splitting_meV": 0, "conduction_spin_splitting_coefficient_α_eV_Å": 0}, "structure": {"cell": {"a": 6.295, "c": 6.29}, "sites": [["Ba", "4i", 0.2121, 0.2121, 0], ["O", "2b", 0, 0, 0.25], ["F", "4e", 0, 0.5, 0.25]], "relaxed_in": "r²SCAN", "starting_structure": "a calculated one from the Open Quantum Materials Database"}, "ground_state": {"method": "r²SCAN", "program": "dft", "energy_above_hull_meV_per_atom": 100, "magnetic_order": "none"}, "notes_on_the_results": {"notes": ["Without the coupling, neither edge is a threefold level that lies clear of the other bands, so no split-off energy is given.", "The remaining notes are on the crystal's structure and ground state.", "The crystal's relaxation began in space group C2/m with 10 atoms in the primitive cell, and ended within 0.03 Å of the higher symmetry of space group P4_2/mcm.", "Another structure of this formula, one from Alexandria in space group Ibam, lies 25 meV per atom below the crystal."]}, "run_times": {"this_property": ["r²SCAN+SOC single point with band energies (10 atoms, 36 k-points, with a search for the band edges over many further k-points): 16 s on 16 vCPUs (Intel Xeon)."]}}